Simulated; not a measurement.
{"formula": "MnPtZn2", "space_group": "Fm-3m", "property": "orbital make-up of the electronic states", "method": {"name": "r²SCAN, with Löwdin's projections of the states", "program": "our DFT code", "known_error": "In our tests on 61 crystals, our DFT code and VASP agreed within 0.05 eV on a centre and 1 point on a share nine times in ten, but another choice of orbitals often changes a share by 10 to 60% of itself, and typically moves a centre by 0.1 eV, or by 0.3 for an early metal's d and 0.7 for a metal's p."}, "notes": ["Our DFT code projects the states on free atoms' orbitals, made orthogonal by Löwdin's method, and our own script averages over energy, so counts and shares are approximate.", "A shell's centre is the mean energy of the middle 80% of its filled states, over all its element's atoms, and its marks are the means around their 10% and 90% points. Its count includes its share of the bonds, so a formally empty shell has one too.", "In our tests against measurement (in arXiv:1505.05245 and arXiv:2007.11150), r²SCAN put the d states of Zn and Cd 1.6 to 3.2 eV too high.", "Energies are from the Fermi level, and states are counted down to −12 eV, or −17 for Zn 3d. A shell may have gaps between its marks, so its centre is a mean and needn't be a level. Weight in a distant band can pull a mark far out, and the centre too.", "Densities of states are of both spins, and are converged to about 5%, except beside narrow peaks and in dips. Those at the Fermi level are averaged over about 0.1 eV, so beside a steep edge they take in its tail.", "These states are calculated without spin–orbit coupling, which would split Pt 5d.", "The remaining notes are on the crystal's structure and ground state.", "r²SCAN can give a metal moments that are too large, or that the real one lacks, and can choose the wrong order."], "caution": "Some of these results are doubtful; see the notes after them.", "values": {"filled_shells": {"Mn 3d": {"electrons_per_atom": 5.7, "centre_eV": -3.29, "lower_mark_eV": -5.2, "upper_mark_eV": -1.3}, "Pt 5d": {"electrons_per_atom": 9.3, "centre_eV": -3.68, "lower_mark_eV": -6.1, "upper_mark_eV": -2.1}, "Zn 3d": {"electrons_per_atom": 10.0, "centre_eV": -7.62, "lower_mark_eV": -8.0, "upper_mark_eV": -6.8}}, "states_at_the_fermi_level_per_eV_per_atom": 0.3, "mean_states_per_eV_per_atom_in_ranges_from_the_fermi_level": {"−1.5 to 0 eV": 0.38, "−0.3 to 0 eV": 0.33, "0 to 0.3 eV": 0.27, "0 to 1.5 eV": 0.49}, "shares_at_the_fermi_level_percent": {"Mn 3d": 31, "Pt 5d": 16, "Zn 3d": 1, "the rest": 52}, "states_at_the_fermi_level_per_eV_per_atom_of_its_element": {"Mn 3d": 0.37, "Pt 5d": 0.18, "Zn 3d": 0.007}}, "structure": {"cell": {"a": 6.083}, "sites": [["Mn", "4a", 0, 0, 0], ["Pt", "4b", 0.5, 0.5, 0.5], ["Zn", "8c", 0.25, 0.25, 0.25]], "relaxed_in": "r²SCAN", "starting_structure": "a calculated one from the Open Quantum Materials Database"}, "ground_state": {"method": "r²SCAN", "program": "our DFT code", "energy_above_hull_meV_per_atom": 37, "magnetic_order": "ferromagnetic"}, "notes_on_the_results": {"notes": ["Within 1.5 eV of the Fermi level the density of states, per eV and atom and averaged over about 0.1 eV, is highest (1.18) at +1.40 eV. Within 1.5 eV of the Fermi level it is lowest (0.21) at +0.70 eV.", "The rest of the states lies in shells that aren't named, such as most elements' outer s, or in no orbital, as between the atoms. At the Fermi level it is so large that the named shells are a poor description. Most metals' empty p shells aren't projected on, so their neighbours' counts and shares take in part of that weight.", "The remaining notes are on the crystal's structure and ground state.", "The crystal lies 37 meV per atom above another structure of this formula, one from OQMD in space group Pmmn."]}, "run_times": {"this_property": ["Our DFT code, r²SCAN single point with density of states (4 atoms, 10×10×10 k-mesh, 19×19×19 k-mesh for the density of states, spin-polarised): 35 s on 4 vCPUs (Intel Xeon)."]}}